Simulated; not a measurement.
{"material": "β-Al₁.₅Ga₀.₅O₃/β-Al₀.₇₅Ga₁.₂₅O₃ on β-Al₀.₇₅Ga₁.₂₅O₃(−201)", "family": "junctions of β-Ga₂O₃'s alloys", "design": {"substrate": "beta-Al0.75Ga1.25O3", "face": "-201", "first": "beta-Al1.5Ga0.5O3", "second": "beta-Al0.75Ga1.25O3"}, "junction": "β-Al₁.₅Ga₀.₅O₃/β-Al₀.₇₅Ga₁.₂₅O₃ on β-Al₀.₇₅Ga₁.₂₅O₃(−201)", "structure": "β-gallia", "substrate": "β-Al₀.₇₅Ga₁.₂₅O₃", "face": "(−201)", "method": {"program": "dft", "version": "0.2.0 for most permittivities and relaxations of superlattices", "settings": "PAW at 520 eV. Each layer is relaxed in r²SCAN as a strained bulk crystal. Its band edges are those of a dielectric-dependent hybrid, which is PBE0 with its share of exact exchange set once to the inverse of the layer's electronic permittivity in r²SCAN. r²SCAN adds the shifts from a finer k-mesh and from spin–orbit coupling. The potentials at the atoms of an r²SCAN superlattice line up the two layers, whose middles are held while the interfaces relax, and the barriers are the mean of its two interfaces'."}, "check_against_measurements": {"summary": "The barrier for electrons was compared with 10 measured junctions of β-(Al,Ga)₂O₃ on β-Ga₂O₃ (Bhuiyan et al., 2020, 2021 and 2023; Wakabayashi et al., 2018), each a valence offset from photoemission plus measured gaps, with up to 52% Al, which was rounded to eighths. Its mean error was 0.07 eV in a value and 0.12 eV in a change between two junctions, but nine of the ten come from one laboratory and are uncertain by 0.15 to 0.2 eV, and four are on (100), which isn't offered here since its calculated value depends by up to 0.2 eV on where the alloy's cell is cut. The barrier for holes, on which the type of alignment rests, failed its check, and the face's effect, alloys with In or more Al, other substrates and the gaps are unchecked.", "properties": {"barrier for electrons": {"bar": "met", "least_change_taken_as_resolved": "0.2 eV"}}, "failed": {"barrier for holes": "an error in a change of 0.133 eV, against a bar of 0.06 and 0.125 for predicting no change"}}, "warnings": "An alloy is one small ordered cell, the interfaces are undoped, and the atoms don't vibrate. Whether a layer could be grown, or would relax its strain, separate or take another structure, is untested.", "definitions": "The barrier for electrons is the second layer's conduction edge less the first's, and that for holes is the first's valence edge less the second's. Of the four methods, the last is the result, and the only one that the check against measurements speaks of. The substrate only sets the lattice in the plane. Strain is positive under tension, against a lattice that in an alloy is interpolated linearly between calculated ones.", "barriers_from_the_first_layer_into_the_second_eV": {"r²SCAN": {"electrons": -0.604, "holes": -0.048}, "HSE06": {"electrons": -0.558, "holes": -0.081}, "dielectric-dependent hybrid": {"electrons": -0.653, "holes": -0.261}, "that hybrid with spin–orbit coupling": {"electrons": -0.653, "holes": -0.261}}, "calculated_alignment": "straddling (type I)", "layers": [{"material": "β-Al₁.₅Ga₀.₅O₃", "is_an_ordered_model_of_an_alloy": true, "strains_along_the_cell_vectors_in_the_plane_percent": [1.43, 1.67], "principal_strains_in_the_plane_percent": [1.43, 1.67], "strain_along_the_growth_percent": -1.01, "mean_bonds_A": {"Al–O": 1.946, "Al–O in tetrahedra": 1.78, "Ga–O in tetrahedra": 1.846}, "electronic_permittivity_r2scan": 3.17, "share_of_exact_exchange": 0.315, "orbitals_of_the_edges_r2scan": {"valence": {"O 2p": 0.977, "Al 3p": 0.011}, "conduction": {"O 2s": 0.301, "O 2p": 0.081, "Al 3s": 0.272, "Al 3p": 0.014, "Ga 4s": 0.331}}, "gap_eV": {"r²SCAN": 4.312, "HSE06": 5.433, "dielectric-dependent hybrid": 6.859, "that hybrid with spin–orbit coupling": 6.859}, "structure_before_relaxing_A": {"symbols": ["O", "O", "O", "O", "O", "O", "O", "O", "O", "O", "O", "O", "Al", "Al", "Al", "Al", "Al", "Ga", "Al", "Ga"], "cell": [[14.530355, 0.0, 0.0], [0.0, 2.991, 0.0], [3.313194, 0.0, 4.533289]], "positions": [[3.232715, 0.0, 0.983724], [10.497892, 1.4955, 0.983724], [12.861749, 0.0, 0.997324], [5.596572, 1.4955, 0.997324], [8.085053, 0.0, 1.201322], [15.35023, 1.4955, 1.201322], [9.758497, 0.0, 3.331968], [2.493319, 1.4955, 3.331968], [4.9818, 0.0, 3.535966], [12.246978, 1.4955, 3.535966], [14.610835, 0.0, 3.549566], [7.345657, 1.4955, 3.549566], [4.9602, 0.0, 0.0272], [12.225378, 1.4955, 0.0272], [12.88335, 0.0, 4.50609], [5.618172, 1.4955, 4.50609], [14.498203, 0.0, 1.745316], [7.233026, 1.4955, 1.745316], [3.345347, 0.0, 2.787973], [10.610524, 1.4955, 2.787973]]}, "structure_after_relaxing_A": {"symbols": ["O", "O", "O", "O", "O", "O", "O", "O", "O", "O", "O", "O", "Al", "Al", "Al", "Al", "Al", "Ga", "Al", "Ga"], "cell": [[14.530355, 0.0, 0.0], [0.0, 2.991, 0.0], [3.39141, 0.0, 4.529193]], "positions": [[3.241822, -0.0, 1.018893], [10.574395, 1.4955, 0.944735], [12.953738, 0.0, 0.923368], [5.583313, 1.4955, 0.973707], [8.170483, 0.0, 1.1508], [15.35029, 1.4955, 1.213291], [9.751283, -0.0, 3.378393], [2.571476, 1.4955, 3.315902], [4.968028, -0.0, 3.605825], [12.338453, 1.4955, 3.555486], [14.679943, 0.0, 3.5103], [7.347371, 1.4955, 3.584458], [4.904323, -0.0, 0.032704], [12.262009, 1.4955, -0.016034], [13.017443, 0.0, 4.496489], [5.659757, 1.4955, 4.545227], [14.537829, 0.0, 1.712937], [7.259786, 1.4955, 1.7163], [3.383937, -0.0, 2.816256], [10.66198, 1.4955, 2.812893]]}}, {"material": "β-Al₀.₇₅Ga₁.₂₅O₃", "is_an_ordered_model_of_an_alloy": true, "strains_along_the_cell_vectors_in_the_plane_percent": [0.0, 0.0], "principal_strains_in_the_plane_percent": [-0.0, 0.0], "strain_along_the_growth_percent": -0.1, "mean_bonds_A": {"Al–O": 1.936, "Ga–O": 1.988, "Ga–O in tetrahedra": 1.843}, "electronic_permittivity_r2scan": 3.45, "share_of_exact_exchange": 0.29, "orbitals_of_the_edges_r2scan": {"valence": {"O 2p": 0.985, "Ga 4p": 0.005}, "conduction": {"O 2s": 0.309, "O 2p": 0.052, "Al 3s": 0.131, "Ga 4s": 0.496, "Ga 4p": 0.011}}, "gap_eV": {"r²SCAN": 3.66, "HSE06": 4.795, "dielectric-dependent hybrid": 5.946, "that hybrid with spin–orbit coupling": 5.946}, "structure_before_relaxing_A": {"symbols": ["O", "O", "O", "O", "O", "O", "O", "O", "O", "O", "O", "O", "Al", "Al", "Al", "Ga", "Ga", "Ga", "Ga", "Ga"], "cell": [[14.530355, 0.0, 0.0], [0.0, 2.991, 0.0], [3.385299, 0.0, 4.632968]], "positions": [[3.248361, 0.0, 1.005354], [10.513539, 1.4955, 1.005354], [12.877612, 0.0, 1.019253], [5.612435, 1.4955, 1.019253], [8.104161, 0.0, 1.227737], [15.369338, 1.4955, 1.227737], [9.811494, 0.0, 3.405232], [2.546316, 1.4955, 3.405232], [5.038042, 0.0, 3.613715], [12.30322, 1.4955, 3.613715], [14.667293, 0.0, 3.627614], [7.402115, 1.4955, 3.627614], [4.960633, 0.0, 0.027798], [12.22581, 1.4955, 0.027798], [12.955022, 0.0, 4.60517], [5.689844, 1.4955, 4.60517], [14.525964, 0.0, 1.783693], [7.260786, 1.4955, 1.783693], [3.389691, 0.0, 2.849275], [10.654869, 1.4955, 2.849275]]}, "structure_after_relaxing_A": {"symbols": ["O", "O", "O", "O", "O", "O", "O", "O", "O", "O", "O", "O", "Al", "Al", "Al", "Ga", "Ga", "Ga", "Ga", "Ga"], "cell": [[14.530355, 0.0, 0.0], [0.0, 2.991, 0.0], [3.400521, 0.0, 4.628432]], "positions": [[3.30967, 0.0, 0.994753], [10.526318, 1.4955, 0.982603], [12.834397, -0.0, 0.978918], [5.634833, 1.4955, 0.960119], [8.169045, 0.0, 1.182758], [15.360986, 1.4955, 1.227506], [9.8053, -0.0, 3.434029], [2.484956, 1.4955, 3.448202], [5.045554, 0.0, 3.590169], [12.34493, 1.4955, 3.650314], [14.651813, -0.0, 3.663766], [7.463234, 1.4955, 3.630323], [4.983233, 0.0, 0.006579], [12.187072, 1.4955, 0.017286], [12.986384, 0.0, 4.624654], [5.713188, 1.4955, 4.613588], [14.468438, -0.0, 1.803399], [7.278857, 1.4955, 1.768512], [3.368653, -0.0, 2.856913], [10.691898, 1.4955, 2.849924]]}}], "superlattice": {"thicknesses_A": {"β-Al₀.₇₅Ga₁.₂₅O₃": 13.9, "β-Al₁.₅Ga₀.₅O₃": 13.6}, "atoms_held": [1, 4, 7, 10, 13, 16, 19, 22, 25, 28, 31, 34, 37, 40, 43, 46, 49, 52, 55, 58, 61, 64, 67, 70, 73, 76, 79, 82, 85, 88, 91, 94, 97, 100, 103, 106, 109, 112, 115, 118], "structure_before_relaxing_A": {"symbols": ["O", "O", "O", "O", "O", "O", "O", "O", "O", "O", "O", "O", "O", "O", "O", "O", "O", "O", "O", "O", "O", "O", "O", "O", "O", "O", "O", "O", "O", "O", "O", "O", "O", "O", "O", "O", "Al", "Al", "Al", "Al", "Al", "Al", "Al", "Al", "Al", "Ga", "Ga", "Ga", "Ga", "Ga", "Ga", "Ga", "Ga", "Ga", "Ga", "Ga", "Ga", "Ga", "Ga", "Ga", "O", "O", "O", "O", "O", "O", "O", "O", "O", "O", "O", "O", "O", "O", "O", "O", "O", "O", "O", "O", "O", "O", "O", "O", "O", "O", "O", "O", "O", "O", "O", "O", "O", "O", "O", "O", "Al", "Al", "Al", "Al", "Al", "Al", "Al", "Al", "Al", "Al", "Al", "Al", "Al", "Al", "Al", "Ga", "Ga", "Ga", "Al", "Al", "Al", "Ga", "Ga", "Ga"], "cell": [[14.530355, 0.0, 0.0], [0.0, 2.991, 0.0], [5.845438, 0.0, 27.472875]], "positions": [[3.30967, 0.0, 0.994753], [6.710191, 0.0, 5.623185], [10.110712, 0.0, 10.251617], [10.526318, 1.4955, 0.982603], [13.926839, 1.4955, 5.611035], [2.797005, 1.4955, 10.239467], [12.834397, 0.0, 0.978918], [1.704563, 0.0, 5.60735], [5.105084, 0.0, 10.235782], [5.634833, 1.4955, 0.960119], [9.035354, 1.4955, 5.588551], [12.435875, 1.4955, 10.216983], [8.169045, 0.0, 1.182758], [11.569566, 0.0, 5.81119], [14.970087, 0.0, 10.439622], [0.830631, 1.4955, 1.227506], [4.231152, 1.4955, 5.855938], [7.631673, 1.4955, 10.48437], [9.8053, 0.0, 3.434029], [13.205821, 0.0, 8.062461], [16.606342, 0.0, 12.690893], [2.484956, 1.4955, 3.448202], [5.885477, 1.4955, 8.076634], [9.285998, 1.4955, 12.705066], [5.045554, 0.0, 3.590169], [8.446075, 0.0, 8.218601], [11.846596, 0.0, 12.847033], [12.34493, 1.4955, 3.650314], [15.745451, 1.4955, 8.278746], [4.615617, 1.4955, 12.907178], [14.651813, 0.0, 3.663766], [3.521979, 0.0, 8.292198], [6.9225, 0.0, 12.92063], [7.463234, 1.4955, 3.630323], [10.863755, 1.4955, 8.258755], [14.264276, 1.4955, 12.887187], [4.983233, 0.0, 0.006579], [8.383754, 0.0, 4.635011], [11.784275, 0.0, 9.263443], [12.187072, 1.4955, 0.017286], [1.057238, 1.4955, 4.645718], [4.457759, 1.4955, 9.27415], [12.986384, 0.0, 4.624654], [16.386905, 0.0, 9.253086], [5.257071, 0.0, 13.881518], [5.713188, 1.4955, 4.613588], [9.113709, 1.4955, 9.24202], [12.51423, 1.4955, 13.870452], [14.468438, 0.0, 1.803399], [3.338604, 0.0, 6.431831], [6.739125, 0.0, 11.060263], [7.278857, 1.4955, 1.768512], [10.679378, 1.4955, 6.396944], [14.079899, 1.4955, 11.025376], [3.368653, 0.0, 2.856913], [6.769174, 0.0, 7.485345], [10.169695, 0.0, 12.113777], [10.691898, 1.4955, 2.849924], [14.092419, 1.4955, 7.478356], [2.962585, 1.4955, 12.106788], [13.443385, 0.0, 14.904189], [16.834795, 0.0, 19.433382], [5.69585, 0.0, 23.962575], [6.245603, 1.4955, 14.830031], [9.637013, 1.4955, 19.359224], [13.028423, 1.4955, 23.888417], [8.624946, 0.0, 14.808664], [12.016356, 0.0, 19.337857], [15.407766, 0.0, 23.86705], [15.784876, 1.4955, 14.859003], [4.645931, 1.4955, 19.388196], [8.037341, 1.4955, 23.917389], [3.841691, 0.0, 15.036096], [7.233101, 0.0, 19.565289], [10.624511, 0.0, 24.094482], [11.021498, 1.4955, 15.098587], [14.412908, 1.4955, 19.62778], [17.804318, 1.4955, 24.156973], [5.422491, 0.0, 17.263689], [8.813901, 0.0, 21.792882], [12.205311, 0.0, 26.322075], [12.773039, 1.4955, 17.201198], [16.164449, 1.4955, 21.730391], [19.555859, 1.4955, 26.259584], [15.169591, 0.0, 17.491121], [18.561001, 0.0, 22.020314], [7.422056, 0.0, 26.549507], [8.009661, 1.4955, 17.440782], [11.401071, 1.4955, 21.969975], [14.792481, 1.4955, 26.499168], [10.351151, 0.0, 17.395596], [13.742561, 0.0, 21.924789], [17.133971, 0.0, 26.453982], [17.548934, 1.4955, 17.469754], [6.409989, 1.4955, 21.998947], [9.801399, 1.4955, 26.52814], [15.105886, 0.0, 13.918], [3.966941, 0.0, 18.447193], [7.358351, 0.0, 22.976386], [7.933217, 1.4955, 13.869262], [11.324627, 1.4955, 18.398455], [14.716037, 1.4955, 22.927648], [8.688651, 0.0, 18.381785], [12.080061, 0.0, 22.910978], [15.471471, 0.0, 27.440171], [15.86132, 1.4955, 18.430523], [19.25273, 1.4955, 22.959716], [2.268347, 1.4955, 0.016034], [10.209037, 0.0, 15.598233], [13.600447, 0.0, 20.127426], [16.991857, 0.0, 24.656619], [17.461349, 1.4955, 15.601596], [6.322404, 1.4955, 20.130789], [9.713814, 1.4955, 24.659982], [13.5855, 0.0, 16.701552], [16.97691, 0.0, 21.230745], [5.837965, 0.0, 25.759938], [6.333188, 1.4955, 16.698189], [9.724598, 1.4955, 21.227382], [13.116008, 1.4955, 25.756575]]}, "structure_after_relaxing_A": {"symbols": ["O", "O", "O", "O", "O", "O", "O", "O", "O", "O", "O", "O", "O", "O", "O", "O", "O", "O", "O", "O", "O", "O", "O", "O", "O", "O", "O", "O", "O", "O", "O", "O", "O", "O", "O", "O", "Al", "Al", "Al", "Al", "Al", "Al", "Al", "Al", "Al", "Ga", "Ga", "Ga", "Ga", "Ga", "Ga", "Ga", "Ga", "Ga", "Ga", "Ga", "Ga", "Ga", "Ga", "Ga", "O", "O", "O", "O", "O", "O", "O", "O", "O", "O", "O", "O", "O", "O", "O", "O", "O", "O", "O", "O", "O", "O", "O", "O", "O", "O", "O", "O", "O", "O", "O", "O", "O", "O", "O", "O", "Al", "Al", "Al", "Al", "Al", "Al", "Al", "Al", "Al", "Al", "Al", "Al", "Al", "Al", "Al", "Ga", "Ga", "Ga", "Al", "Al", "Al", "Ga", "Ga", "Ga"], "cell": [[14.530355, 0.0, 0.0], [0.0, 2.991, 0.0], [5.845438, 0.0, 27.472875]], "positions": [[3.243707, -0.0, 0.987206], [6.710191, 0.0, 5.623185], [10.114328, -0.0, 10.244355], [10.557935, 1.4955, 0.967019], [13.926839, 1.4955, 5.611035], [2.794661, 1.4955, 10.237483], [12.87841, 0.0, 0.948487], [1.704563, 0.0, 5.60735], [5.104214, -0.0, 10.235841], [5.601607, 1.4955, 0.987895], [9.035354, 1.4955, 5.588551], [12.431286, 1.4955, 10.217995], [8.168598, -0.0, 1.179056], [11.569566, 0.0, 5.81119], [14.968066, -0.0, 10.442419], [0.885522, 1.4955, 1.226385], [4.231152, 1.4955, 5.855938], [7.628975, 1.4955, 10.472773], [9.80587, -0.0, 3.424278], [13.205821, 0.0, 8.062461], [16.602092, -0.0, 12.689002], [2.487974, 1.4955, 3.458978], [5.885477, 1.4955, 8.076634], [9.289124, 1.4955, 12.672383], [5.038586, -0.0, 3.586085], [8.446075, 0.0, 8.218601], [11.842788, 0.0, 12.86976], [12.344423, 1.4955, 3.647704], [15.745451, 1.4955, 8.278746], [4.619875, 1.4955, 12.891025], [14.653397, -0.0, 3.656371], [3.521979, 0.0, 8.292198], [6.935623, 0.0, 12.911655], [7.461906, 1.4955, 3.628462], [10.863755, 1.4955, 8.258755], [14.249629, 1.4955, 12.887982], [4.927055, -0.0, 0.047248], [8.383754, 0.0, 4.635011], [11.781973, -0.0, 9.258214], [12.229903, 1.4955, -0.013204], [1.057238, 1.4955, 4.645718], [4.458892, 1.4955, 9.272512], [12.986604, -0.0, 4.619261], [16.386905, 0.0, 9.253086], [5.273109, -0.0, 13.854668], [5.708638, 1.4955, 4.609466], [9.113709, 1.4955, 9.24202], [12.502633, 1.4955, 13.898474], [14.510661, 0.0, 1.789461], [3.338604, 0.0, 6.431831], [6.742796, -0.0, 11.053755], [7.270859, 1.4955, 1.766352], [10.679378, 1.4955, 6.396944], [14.074271, 1.4955, 11.023741], [3.35843, -0.0, 2.850114], [6.769174, 0.0, 7.485345], [10.179402, 0.0, 12.10261], [10.695372, 1.4955, 2.841622], [14.092419, 1.4955, 7.478356], [2.960248, 1.4955, 12.10135], [13.510683, 0.0, 14.910416], [16.834795, 0.0, 19.433382], [5.692974, 0.0, 23.970868], [6.214167, 1.4955, 14.845616], [9.637013, 1.4955, 19.359224], [13.030655, 1.4955, 23.890503], [8.580088, -0.0, 14.837467], [12.016356, 0.0, 19.337857], [15.407546, 0.0, 23.867752], [15.818803, 1.4955, 14.829855], [4.645931, 1.4955, 19.388196], [8.04253, 1.4955, 23.916305], [3.843303, 0.0, 15.039629], [7.233101, 0.0, 19.565289], [10.627363, 0.0, 24.0909], [10.96373, 1.4955, 15.099781], [14.412908, 1.4955, 19.62778], [17.804573, 1.4955, 24.165166], [5.421146, 0.0, 17.273206], [8.813901, 0.0, 21.792882], [12.210183, 0.0, 26.323499], [12.770774, 1.4955, 17.190178], [16.164449, 1.4955, 21.730391], [19.550645, 1.4955, 26.289066], [15.175143, 0.0, 17.495767], [18.561001, 0.0, 22.020314], [7.427076, -0.0, 26.532031], [8.009364, 1.4955, 17.444289], [11.401071, 1.4955, 21.969975], [14.788738, 1.4955, 26.515388], [10.348874, 0.0, 17.402713], [13.742561, 0.0, 21.924789], [17.121599, -0.0, 26.462062], [17.549991, 1.4955, 17.471205], [6.409989, 1.4955, 21.998947], [9.816629, 1.4955, 26.525869], [15.163213, 0.0, 13.875595], [3.966941, 0.0, 18.447193], [7.360948, 0.0, 22.982176], [7.89031, 1.4955, 13.898622], [11.324627, 1.4955, 18.398455], [14.714575, 1.4955, 22.929512], [8.687688, 0.0, 18.387681], [12.080061, 0.0, 22.910978], [15.45551, 0.0, 27.46778], [15.865978, 1.4955, 18.434611], [19.25273, 1.4955, 22.959716], [2.281991, 1.4955, -0.007781], [10.165359, -0.0, 15.611877], [13.600447, 0.0, 20.127426], [16.987694, -0.0, 24.662822], [17.470457, 1.4955, 15.603415], [6.322404, 1.4955, 20.130789], [9.720417, 1.4955, 24.660925], [13.595936, 0.0, 16.707013], [16.97691, 0.0, 21.230745], [5.830905, 0.0, 25.771999], [6.329396, 1.4955, 16.707069], [9.724598, 1.4955, 21.227382], [13.118944, 1.4955, 25.761871]]}}, "run_times": ["r²SCAN relaxation of a strained layer in the DFT code, 2 runs (20 atoms): 27 to 56 s each on 16 vCPUs (AMD EPYC, Intel Xeon).", "r²SCAN bands and permittivity of a strained layer in the DFT code, 2 runs (20 atoms): 37 to 48 s each on 16 vCPUs (AMD EPYC).", "r²SCAN, HSE06, dielectric-dependent hybrid and spin–orbit levels of a strained layer in the DFT code, 2 runs (20 atoms): 89 to 91 s each on 16 vCPUs (AMD EPYC).", "r²SCAN relaxation of the superlattice (120 atoms): 60 s on 16 vCPUs (AMD EPYC)."]}